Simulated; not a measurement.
{"material": "amorphous Hf₉₃Zr₇ oxide", "family": "amorphous high-κ oxides", "design": {"base": "Hf", "second": "Zr", "second_percent": 7, "third": null, "third_percent": 0, "fourth": null, "fourth_percent": 0, "nitrogen": 0}, "nominal_atomic_percent": {"Hf": 31.0, "O": 66.67, "Zr": 2.33}, "method": "One cell of this glass, which learned potentials quenched from the melt and DFT then relaxed. One cell's values scatter about the glass's. Springs kept the hot anions from pairing. So fast a quench leaves more disorder than a real glass has, and the composition may really crystallise or unmix. VASP then calculated the cells in r²SCAN+rVV10 at one k-point, without spin. A cell counts as relaxed if no force is over 0.15 eV/Å. A learned potential proposes how the ions follow a strain or a field, and directions in which it slides are pinned. That can leave one cell's modulus a fifth too high. The moduli are Voigt's averages, an upper bound. Neighbours are counted within 1.32 times the cation's usual distance to its three nearest anions, and their means are over the cations. The mean bond length averages each kind of bond's median. The formation energy is from the elements' crystals and molecules, whose runs had their own cutoff and k-meshes, with no correction. The electrons' responses are plain r²SCAN's. The spectrum is of independent electrons on a finer mesh, with the empty bands raised by HSE06's shift. Tauc's line is fitted where α is 30,000 to 200,000 per cm, and no gap is given where it ends well below the cells' lowest transitions. The index is at 633 nm, from ε∞ in a finite field, with that spectrum's dispersion.", "check_against_measurements": {"summary": "Against measurements on dense films and bulk glasses of oxides and oxynitrides, this method's mean error, and its root-mean-square error in a change, were: density 1% low and 5% (45 cases); Young's modulus 18% low and 21% (29 cases); index 1% high and 3% (34 cases); dielectric constant κ 3% low and 37% (76 cases); Tauc gap 13% low and 23% (31 cases, and 1 with no value). Over amorphous materials of all sorts, they were 1% high and 2% for 50 bond lengths, and 1% high and 13% for 53 coordination numbers. No formation energy or thermal conductivity was compared.", "properties": {"density": {"bar": "met", "least_change_taken_as_resolved": "12%"}, "Young's modulus": {"bar": "missed, with an error in a change of 21% (23% among films), against a bar of 11% and 64% for predicting no change", "least_change_taken_as_resolved": "26%"}, "refractive index": {"bar": "missed, with an error in a change of 4.1% among films, against a bar of 3.5% and 19% for predicting no change", "least_change_taken_as_resolved": "7%"}, "dielectric constant κ": {"bar": "missed, with an error in a change of 37% (45% among films), against a bar of 15% and 90% for predicting no change", "least_change_taken_as_resolved": "57%"}, "Tauc gap": {"bar": "missed, with an error in a change of 23%, against a bar of 9% and 39% for predicting no change", "least_change_taken_as_resolved": "26%"}, "mean bond length": {"bar": "missed, with an error in a change of 2.7% among films, against a bar of 2% and 22% for predicting no change", "least_change_taken_as_resolved": "4%"}, "mean coordination number": {"bar": "missed, with an error in a change of 13% (15% among films), against a bar of 10% and 69% for predicting no change", "least_change_taken_as_resolved": "17%"}}}, "atoms_in_the_cell": {"Hf": 31, "O": 68, "Zr": 3}, "density_g_per_cm3": 9.1, "youngs_modulus_gpa": 146.239, "mean_coordination": 6.559, "mean_bond_length_angstrom": 2.114, "formation_energy_ev_per_atom": -3.723, "bulk_modulus_gpa": 136.711, "shear_modulus_gpa": 55.321, "failures": [], "structure_from_the_learned_potential": {"cubic_cell_side_angstrom": 10.821, "positions_angstrom": {"Hf": [[10.504, 9.012, 3.041], [9.453, 10.791, 7.727], [10.331, 4.875, 3.597], [8.119, 5.714, 7.354], [0.855, 3.549, 0.722], [5.958, 9.902, 10.621], [6.048, 4.626, 9.951], [4.452, 10.151, 2.532], [5.038, 6.78, 1.63], [4.196, 10.452, 7.906], [7.928, 7.253, 4.129], [4.584, 8.487, 5.136], [0.873, 5.233, 8.644], [9.547, 1.737, 2.747], [6.466, 8.58, 7.672], [8.854, 2.881, 9.278], [7.512, 3.168, 4.656], [2.319, 6.582, 3.636], [0.713, 6.797, 0.76], [4.307, 3.568, 2.549], [3.257, 3.154, 8.392], [9.899, 10.523, 0.163], [2.368, 0.768, 0.071], [7.944, 4.772, 1.515], [3.853, 6.973, 8.991], [8.729, 7.534, 10.433], [0.904, 8.684, 8.776], [7.241, 10.625, 5.01], [5.152, 5.364, 6.027], [2.03, 1.489, 3.307], [1.471, 10.147, 5.694]], "O": [[7.087, 4.799, 5.887], [9.27, 2.12, 7.41], [3.712, 6.544, 5.261], [2.584, 2.665, 1.561], [4.577, 6.014, 10.584], [8.69, 1.249, 4.56], [10.625, 6.976, 9.64], [0.952, 5.572, 4.906], [4.326, 8.271, 7.307], [9.983, 7.034, 3.634], [3.871, 1.454, 7.316], [9.872, 3.699, 1.821], [8.943, 0.893, 9.646], [4.786, 3.182, 9.599], [3.982, 7.97, 3.2], [7.858, 9.305, 0.112], [5.951, 9.607, 3.831], [6.193, 10.415, 8.648], [9.505, 3.757, 5.185], [2.289, 7.779, 10.027], [2.257, 9.859, 7.643], [7.768, 2.77, 2.708], [0.2, 1.47, 1.017], [2.961, 3.353, 4.06], [9.334, 10.681, 2.095], [1.068, 5.259, 2.257], [2.574, 10.783, 1.916], [3.332, 10.031, 4.832], [9.782, 9.368, 9.196], [3.875, 10.777, 9.876], [8.649, 9.146, 4.088], [9.553, 6.142, 1.02], [1.254, 3.509, 7.416], [5.813, 4.526, 1.426], [10.465, 3.817, 9.82], [4.219, 1.391, 3.352], [5.551, 0.355, 1.26], [10.06, 5.364, 7.44], [7.525, 4.157, 8.486], [10.733, 9.043, 6.887], [1.437, 7.864, 2.299], [6.354, 7.42, 5.658], [5.606, 5.859, 7.967], [4.161, 3.784, 6.59], [1.542, 5.201, 10.622], [6.765, 6.917, 2.534], [3.674, 5.514, 2.511], [0.995, 10.373, 10.15], [7.972, 7.399, 8.471], [8.276, 5.162, 3.528], [0.602, 10.687, 3.805], [2.964, 5.18, 8.481], [7.646, 3.416, 0.002], [8.858, 6.96, 5.925], [2.0, 2.466, 9.877], [6.29, 1.635, 5.358], [4.861, 8.724, 1.04], [7.299, 6.132, 10.795], [5.593, 10.009, 6.27], [1.218, 8.262, 4.78], [1.375, 6.99, 7.584], [5.463, 3.837, 4.25], [8.032, 9.9, 6.74], [10.282, 8.602, 0.957], [0.151, 0.628, 6.607], [0.339, 2.634, 3.742], [5.508, 8.193, 9.444], [2.116, 1.41, 5.364]], "Zr": [[0.038, 7.093, 6.029], [4.212, 2.168, 5.329], [0.127, 2.572, 6.076]]}}, "structure_relaxed_by_dft": {"cubic_cell_side_angstrom": 10.795, "positions_angstrom": {"Hf": [[10.478, 8.992, 3.034], [9.419, 10.766, 7.718], [10.305, 4.866, 3.59], [8.115, 5.707, 7.332], [0.854, 3.546, 0.727], [5.947, 9.908, 10.597], [6.028, 4.627, 9.914], [4.447, 10.128, 2.522], [5.022, 6.757, 1.607], [4.197, 10.398, 7.898], [7.907, 7.232, 4.113], [4.574, 8.462, 5.11], [0.882, 5.206, 8.632], [9.513, 1.734, 2.736], [6.456, 8.554, 7.645], [8.82, 2.87, 9.254], [7.496, 3.166, 4.647], [2.312, 6.557, 3.631], [0.719, 6.792, 0.761], [4.302, 3.555, 2.54], [3.252, 3.117, 8.37], [9.866, 10.495, 0.164], [2.354, 0.769, 0.079], [7.922, 4.772, 1.51], [3.823, 6.956, 8.934], [8.71, 7.52, 10.408], [0.898, 8.669, 8.764], [7.226, 10.602, 5.001], [5.144, 5.331, 5.987], [2.021, 1.483, 3.304], [1.468, 10.116, 5.69]], "O": [[7.082, 4.778, 5.884], [9.241, 2.111, 7.389], [3.707, 6.518, 5.232], [2.586, 2.65, 1.552], [4.565, 6.024, 10.537], [8.671, 1.255, 4.548], [10.596, 6.956, 9.616], [0.951, 5.556, 4.898], [4.306, 8.251, 7.259], [9.958, 7.023, 3.62], [3.855, 1.424, 7.299], [9.844, 3.695, 1.821], [8.912, 0.888, 9.631], [4.781, 3.162, 9.583], [3.969, 7.954, 3.178], [7.843, 9.287, 0.123], [5.938, 9.583, 3.821], [6.213, 10.403, 8.623], [9.485, 3.75, 5.176], [2.277, 7.761, 10.02], [2.254, 9.822, 7.627], [7.737, 2.774, 2.697], [0.205, 1.464, 1.02], [2.951, 3.342, 4.053], [9.311, 10.648, 2.097], [1.068, 5.252, 2.254], [2.571, 10.757, 1.912], [3.327, 10.023, 4.819], [9.745, 9.334, 9.183], [3.872, 10.757, 9.864], [8.623, 9.13, 4.079], [9.526, 6.128, 1.022], [1.258, 3.486, 7.41], [5.788, 4.534, 1.413], [10.439, 3.795, 9.797], [4.209, 1.385, 3.347], [5.567, 0.38, 1.277], [10.055, 5.373, 7.417], [7.509, 4.161, 8.464], [10.699, 9.012, 6.886], [1.434, 7.858, 2.306], [6.339, 7.388, 5.635], [5.573, 5.863, 7.939], [4.157, 3.763, 6.582], [1.536, 5.19, 10.603], [6.755, 6.892, 2.514], [3.663, 5.495, 2.497], [0.986, 10.348, 10.12], [7.949, 7.384, 8.451], [8.251, 5.15, 3.531], [0.598, 10.665, 3.803], [2.962, 5.139, 8.482], [7.627, 3.42, 0.002], [8.843, 6.947, 5.902], [1.991, 2.464, 9.859], [6.272, 1.632, 5.344], [4.88, 8.711, 1.043], [7.268, 6.129, 10.757], [5.58, 9.985, 6.249], [1.236, 8.234, 4.785], [1.411, 6.972, 7.584], [5.452, 3.85, 4.242], [8.013, 9.867, 6.721], [10.262, 8.58, 0.957], [0.141, 0.614, 6.594], [0.336, 2.634, 3.726], [5.447, 8.222, 9.396], [2.097, 1.407, 5.361]], "Zr": [[0.05, 7.069, 6.035], [4.197, 2.147, 5.323], [0.141, 2.556, 6.054]]}}, "run_times": ["melt and quench on the learned potential PET-MAD-S 1.6, 6 runs (99 to 102 atoms): 4,427 to 6,131 s each on 4 vCPUs (AMD EPYC).", "r²SCAN+rVV10 relaxation in VASP, 6 runs (99 to 102 atoms): 251 to 1,139 s each on 16 vCPUs (AMD EPYC, Intel Xeon).", "r²SCAN response to a field in VASP, 4 runs (99 to 102 atoms): 1,539 to 1,996 s each on 16 vCPUs (AMD EPYC, Intel Xeon).", "r²SCAN+rVV10 force constants in VASP, 4 runs (99 to 102 atoms): 534 to 603 s each on 16 vCPUs (AMD EPYC, Intel Xeon).", "r²SCAN+rVV10 elastic constants in VASP, 6 runs (99 to 102 atoms): 820 to 1,295 s each on 16 vCPUs (AMD EPYC, Intel Xeon).", "HSE06 levels in VASP, 4 runs (99 to 102 atoms): 173 to 233 s each on 16 vCPUs (AMD EPYC, Intel Xeon).", "r²SCAN optical spectrum in VASP, 4 runs (99 to 102 atoms): 512 to 530 s each on 16 vCPUs (AMD EPYC, Intel Xeon)."]}